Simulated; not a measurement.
{"material": "MoP on GaAs(001)", "family": "metallic compounds on III–V and II–VI semiconductors", "design": {"semiconductor": "GaAs", "face": "(001)", "contact": "MoP"}, "name": "MoP on GaAs(001)", "semiconductor": "GaAs", "semiconductor_face": "(001)", "contact": "MoP", "contact_structure": "relaxed from COD 1539074", "contact_space_group": "P-6m2", "spin": "none, so any magnetic order is left out", "terminating_element": null, "segregated_element": null, "method": "Periodic cells of alternating semiconductor and contact, each with two interfaces and its own orientation of the contact, which takes the strain. The learned potential PET-MAD chose each cell's endings and arrangement. Our DFT code then relaxed all but the semiconductor's middle in r²SCAN (PAW, 480 eV). A barrier joins r²SCAN's Fermi level to the bulk's HSE06 band edges through the electrostatic potential in that middle, with spin–orbit coupling in the valence edge. It and the interface energy are means of the cell's two interfaces. The interface energy is against the bulk semiconductor and the strained contact, whose strain energy is the learned potential's, at the chemical potentials given, which are in the middle of any range that is left free, and against the pure element for any added atoms. That with no reservoir has each cell at the potentials that favour it least, of those that the two crystals allow. A relaxation has settled once its forces are under 0.12 eV/Å and the next step promises under 0.03 eV, or once they are under 0.35 eV/Å and two steps have gained under 0.03 eV.", "check_against_measurements": {"summary": "This method failed its comparison with measurements on such contacts. Against 47 published barriers of cleanly laid contacts on III–V crystals, nearly all pure metals and two on an antimony-covered face, it was 0.30 eV off (root mean square), and 0.19 eV too low on average. The difference between two contacts on one crystal was 0.22 eV off, which is worse than the 0.17 eV of predicting none, though the difference between two semiconductors under one metal did beat that. These compounds, the ordered alloys and interface energies are unchecked. So these values are this method's, and aren't known to be a real contact's.", "properties": {}}, "notes": ["arsenic's chemical potential is against its layers as r²SCAN relaxed them, which lie much further apart than in grey arsenic", "every interface is clean and at 0 K; the search lets the outer 3 to 4 Å of each crystal mix, which for a reactive metal can take up most or all of the contact, as that may be only 11 Å thick", "the search is short and can miss the lowest arrangement, and the barriers have no image lowering or band bending", "the k-mesh is shifted to leave out the zone's centre, so states at a band's very edge aren't sampled; a negative barrier means that the Fermi level lies in the band, and its size is rough", "VASP supplied the band edges' small steps from the k-mesh to the true extrema, and the spin–orbit shift"], "caution": "Some of these results are doubtful; see the notes after them.", "electron_barrier_eV": 1.01, "hole_barrier_eV": 0.21, "hse06_band_gap_eV": 1.23, "interface_energy_J_per_m2": 1.53, "interface_energy_with_no_reservoir_J_per_m2": 1.92, "values_are": "means over the cells", "cells_without_a_result": 0, "barrier_standard_error_eV": 0.15, "barrier_standard_error_is": "from these cells' scatter", "chemical_potentials_against_the_elements_eV": {"Ga": -0.45, "As": -0.45, "Mo": -0.71, "P": -0.71}, "cells": [{"contact_face": "(0001)", "contact_strains_percent": [1.2, -2.6], "area_angstrom2": 80.4, "formula": "As35Ga40Mo36P45", "electron_barrier_eV": 1.28, "hole_barrier_eV": -0.06, "interface_energy_J_per_m2": 1.49, "k_mesh": [6, 2, 1], "largest_force_eV_per_angstrom": 0.043, "relaxation_settled": true, "thickest_mixed_layer_angstrom": 0.0, "contact_atoms": 81, "contact_atoms_over_3.6_angstrom_from_the_semiconductors": 63, "structure_from_the_learned_potential": {"lattice_angstrom": [[4.01, 4.01, 0.0], [-12.029, 8.019, 0.0], [1.991, 2.015, 36.828]], "species": ["P", "P", "P", "P", "P", "P", "P", "P", "P", "Mo", "Mo", "Mo", "Mo", "Mo", "Mo", "Mo", "Mo", "Mo", "P", "P", "P", "P", "P", "P", "P", "P", "P", "Ga", "Ga", "Ga", "Ga", "Ga", "As", "As", "As", "As", "As", "Ga", "Ga", "Ga", "Ga", "Ga", "As", "As", "As", "As", "As", "Ga", "Ga", "Ga", "Ga", "Ga", "As", "As", "As", "As", "As", "Ga", "Ga", "Ga", "Ga", "Ga", "As", "As", "As", "As", "As", "Ga", "Ga", "Ga", "Ga", "Ga", "As", "As", "As", "As", "As", "Ga", "Ga", "Ga", "Ga", "Ga", "As", "As", "As", "As", "As", "Ga", "Ga", "Ga", "Ga", "Ga", "As", "As", "As", "As", "As", "Ga", "Ga", "Ga", "Ga", "Ga", "P", "P", "P", "P", "P", "P", "P", "P", "P", "Mo", "Mo", "Mo", "Mo", "Mo", "Mo", "Mo", "Mo", "Mo", "P", "P", "P", "P", "P", "P", "P", "P", "P", "Mo", "Mo", "Mo", "Mo", "Mo", "Mo", "Mo", "Mo", "Mo", "P", "P", "P", "P", "P", "P", "P", "P", "P", "Mo", "Mo", "Mo", "Mo", "Mo", "Mo", "Mo", "Mo", "Mo"], "cartesian_positions_angstrom": [[-4.003, 8.029, -15.221], [-0.433, 0.454, -15.225], [0.45, 3.576, -15.218], [-4.87, 4.917, -15.209], [-7.122, 7.15, -15.195], [-1.749, 5.819, -15.193], [-6.208, 10.264, -15.186], [-2.658, 2.691, -15.194], [-9.341, 9.362, -15.191], [-6.679, 5.337, -13.659], [1.79, 4.878, -13.637], [0.873, 1.788, -13.632], [-8.016, 10.705, -13.617], [-3.556, 6.267, -13.614], [-5.778, 8.448, -13.595], [-1.32, 4.014, -13.591], [-4.443, 3.14, -13.567], [-8.903, 7.574, -13.542], [-9.384, 9.446, -12.048], [-2.612, 2.631, -12.046], [-1.775, 5.824, -12.038], [-0.431, 0.461, -12.039], [-6.24, 10.228, -12.027], [0.466, 3.567, -12.032], [-3.977, 8.051, -12.026], [-4.892, 5.01, -12.03], [-7.071, 7.063, -12.022], [-6.012, 6.021, -10.027], [-2.817, 2.083, -9.728], [-1.315, 5.956, -9.713], [-9.184, 9.917, -9.71], [-6.689, 10.039, -9.698], [2.01, 4.0, -8.632], [-2.039, 8.031, -8.569], [-5.968, 7.99, -8.532], [-10.008, 8.001, -8.451], [-2.024, 4.007, -8.451], [0.041, 3.932, -7.118], [-0.039, 0.071, -7.119], [-4.049, 4.084, -7.084], [-7.982, 7.943, -7.073], [-4.001, 8.015, -7.095], [-0.0, 2.001, -5.631], [-8.01, 5.979, -5.64], [-8.019, 10.026, -5.709], [-0.001, 6.011, -5.714], [-4.016, 6.042, -5.642], [-6.015, 10.024, -4.253], [-2.005, 6.015, -4.253], [-6.015, 6.015, -4.253], [2.005, 2.005, -4.253], [-2.005, 2.005, -4.253], [-10.024, 8.019, -2.835], [-6.015, 4.01, -2.835], [-6.015, 8.019, -2.835], [2.005, 4.01, -2.835], [-2.005, 4.01, -2.835], [-4.01, 8.019, -1.418], [0.0, 4.01, -1.418], [-4.01, 4.01, -1.418], [-8.019, 8.019, -1.418], [0.0, 0.0, -1.418], [-8.019, 6.015, 0.0], [0.0, 6.015, 0.0], [-4.01, 6.015, 0.0], [-8.019, 10.024, 0.0], [0.0, 2.005, 0.0], [-2.005, 6.015, 1.418], [2.005, 2.005, 1.418], [-2.005, 2.005, 1.418], [-6.015, 6.015, 1.418], [-6.015, 10.024, 1.418], [-2.005, 8.019, 2.835], [2.005, 4.01, 2.835], [-2.005, 4.01, 2.835], [-6.015, 8.019, 2.835], [-10.024, 8.019, 2.835], [0.0, 4.01, 4.253], [-8.019, 8.019, 4.253], [0.0, 0.0, 4.253], [-4.01, 4.01, 4.253], [-4.01, 8.019, 4.253], [0.002, 6.014, 5.709], [-8.022, 10.021, 5.713], [-0.003, 2.004, 5.631], [-4.045, 6.023, 5.639], [-7.991, 6.007, 5.642], [-2.083, 6.053, 7.071], [-6.017, 6.024, 7.096], [-5.94, 9.986, 7.084], [-1.934, 1.968, 7.118], [1.926, 2.047, 7.118], [-10.027, 8.0, 8.449], [-2.024, 4.028, 8.451], [-6.042, 4.053, 8.53], [-6.005, 7.984, 8.571], [1.996, 4.014, 8.632], [-3.994, 3.335, 9.699], [-0.109, 4.851, 9.711], [-8.082, 8.715, 9.714], [-7.941, 11.219, 9.724], [-4.005, 8.021, 10.023], [-2.971, 6.967, 12.019], [-5.024, 9.145, 12.029], [-5.997, 6.049, 12.028], [1.55, 2.473, 12.032], [-3.817, 3.786, 12.028], [-1.558, 1.575, 12.039], [-8.222, 8.253, 12.039], [-7.403, 11.425, 12.046], [-0.593, 4.653, 12.049], [-2.463, 5.135, 13.54], [-6.896, 9.595, 13.564], [-10.033, 8.708, 13.59], [-5.597, 4.249, 13.594], [-7.781, 6.472, 13.614], [0.667, 6.021, 13.617], [-0.229, 2.882, 13.631], [2.861, 3.797, 13.636], [-4.698, 7.359, 13.658], [-7.346, 11.382, 15.192], [-0.678, 4.699, 15.19], [-3.784, 3.823, 15.185], [-8.229, 8.282, 15.192], [-2.888, 6.918, 15.193], [-5.122, 9.17, 15.207], [1.557, 2.462, 15.215], [-1.564, 1.578, 15.222], [-6.018, 6.027, 15.217], [-10.027, 8.697, 16.81], [-6.912, 9.598, 16.814], [-0.236, 2.909, 16.816], [2.889, 3.793, 16.818], [-2.458, 5.138, 16.806], [0.652, 6.032, 16.81], [-4.684, 7.365, 16.815], [-5.575, 4.241, 16.811], [-7.806, 6.48, 16.816], [-8.238, 8.27, 18.415], [-5.118, 9.156, 18.414], [1.559, 2.47, 18.414], [-7.347, 11.388, 18.415], [-0.663, 4.704, 18.41], [-1.563, 1.582, 18.41], [-2.896, 6.934, 18.411], [-3.782, 3.813, 18.41], [-6.01, 6.042, 18.412], [-10.027, 8.694, 20.016], [-6.912, 9.594, 20.022], [-0.237, 2.911, 20.007], [2.888, 3.796, 20.009], [-2.452, 5.14, 20.012], [0.656, 6.034, 20.016], [-4.685, 7.367, 20.01], [-5.57, 4.245, 20.01], [-7.809, 6.476, 20.016]]}, "structure_relaxed_in_r2scan": {"lattice_angstrom": [[4.01, 4.01, 0.0], [-12.029, 8.019, 0.0], [1.993, 2.021, 36.774]], "species": ["P", "P", "P", "P", "P", "P", "P", "P", "P", "Mo", "Mo", "Mo", "Mo", "Mo", "Mo", "Mo", "Mo", "Mo", "P", "P", "P", "P", "P", "P", "P", "P", "P", "Ga", "Ga", "Ga", "Ga", "Ga", "As", "As", "As", "As", "As", "Ga", "Ga", "Ga", "Ga", "Ga", "As", "As", "As", "As", "As", "Ga", "Ga", "Ga", "Ga", "Ga", "As", "As", "As", "As", "As", "Ga", "Ga", "Ga", "Ga", "Ga", "As", "As", "As", "As", "As", "Ga", "Ga", "Ga", "Ga", "Ga", "As", "As", "As", "As", "As", "Ga", "Ga", "Ga", "Ga", "Ga", "As", "As", "As", "As", "As", "Ga", "Ga", "Ga", "Ga", "Ga", "As", "As", "As", "As", "As", "Ga", "Ga", "Ga", "Ga", "Ga", "P", "P", "P", "P", "P", "P", "P", "P", "P", "Mo", "Mo", "Mo", "Mo", "Mo", "Mo", "Mo", "Mo", "Mo", "P", "P", "P", "P", "P", "P", "P", "P", "P", "Mo", "Mo", "Mo", "Mo", "Mo", "Mo", "Mo", "Mo", "Mo", "P", "P", "P", "P", "P", "P", "P", "P", "P", "Mo", "Mo", "Mo", "Mo", "Mo", "Mo", "Mo", "Mo", "Mo"], "cartesian_positions_angstrom": [[-4.003, 8.027, -15.233], [-0.431, 0.448, -15.231], [0.456, 3.573, -15.222], [-4.876, 4.911, -15.22], [-7.121, 7.137, -15.206], [-1.752, 5.809, -15.196], [-6.215, 10.252, -15.192], [-2.652, 2.68, -15.195], [-9.347, 9.361, -15.203], [-6.692, 5.321, -13.653], [1.792, 4.863, -13.622], [0.866, 1.782, -13.634], [-8.028, 10.685, -13.62], [-3.568, 6.252, -13.627], [-5.785, 8.426, -13.596], [-1.325, 4.0, -13.59], [-4.454, 3.127, -13.562], [-8.917, 7.558, -13.553], [-9.402, 9.431, -12.033], [-2.616, 2.622, -12.027], [-1.798, 5.812, -12.019], [-0.426, 0.448, -12.001], [-6.249, 10.209, -12.013], [0.463, 3.556, -11.986], [-3.985, 8.02, -11.989], [-4.908, 5.01, -12.022], [-7.096, 7.048, -12.004], [-5.998, 6.05, -10.003], [-2.839, 2.072, -9.709], [-1.321, 5.966, -9.701], [-9.186, 9.943, -9.71], [-6.7, 10.057, -9.682], [2.009, 4.01, -8.616], [-2.035, 8.048, -8.56], [-5.969, 8.012, -8.512], [-10.001, 8.021, -8.447], [-2.028, 4.004, -8.453], [0.033, 3.936, -7.113], [-0.031, 0.078, -7.11], [-4.044, 4.084, -7.072], [-7.984, 7.954, -7.06], [-3.991, 8.025, -7.085], [0.0, 2.008, -5.63], [-8.011, 5.987, -5.64], [-8.018, 10.037, -5.708], [-0.004, 6.01, -5.712], [-4.014, 6.048, -5.644], [-6.015, 10.024, -4.253], [-2.005, 6.015, -4.253], [-6.015, 6.015, -4.253], [2.005, 2.005, -4.253], [-2.005, 2.005, -4.253], [-10.024, 8.019, -2.835], [-6.015, 4.01, -2.835], [-6.015, 8.019, -2.835], [2.005, 4.01, -2.835], [-2.005, 4.01, -2.835], [-4.01, 8.019, -1.418], [0.0, 4.01, -1.418], [-4.01, 4.01, -1.418], [-8.019, 8.019, -1.418], [0.0, 0.0, -1.418], [-8.019, 6.015, 0.0], [0.0, 6.015, 0.0], [-4.01, 6.015, 0.0], [-8.019, 10.024, 0.0], [0.0, 2.005, 0.0], [-2.005, 6.015, 1.418], [2.005, 2.005, 1.418], [-2.005, 2.005, 1.418], [-6.015, 6.015, 1.418], [-6.015, 10.024, 1.418], [-2.005, 8.019, 2.835], [2.005, 4.01, 2.835], [-2.005, 4.01, 2.835], [-6.015, 8.019, 2.835], [-10.024, 8.019, 2.835], [0.0, 4.01, 4.253], [-8.019, 8.019, 4.253], [0.0, 0.0, 4.253], [-4.01, 4.01, 4.253], [-4.01, 8.019, 4.253], [0.013, 6.016, 5.708], [-8.024, 10.02, 5.713], [0.003, 2.006, 5.63], [-4.037, 6.023, 5.64], [-7.986, 6.01, 5.646], [-2.07, 6.051, 7.061], [-6.009, 6.034, 7.086], [-5.94, 9.99, 7.073], [-1.927, 1.975, 7.111], [1.932, 2.039, 7.114], [-10.031, 7.998, 8.454], [-2.003, 4.034, 8.45], [-6.022, 4.056, 8.515], [-5.987, 7.99, 8.563], [2.005, 4.016, 8.616], [-3.977, 3.328, 9.685], [-0.081, 4.851, 9.712], [-8.069, 8.706, 9.702], [-7.953, 11.198, 9.711], [-3.974, 8.041, 10.006], [-2.979, 6.945, 12.009], [-5.017, 9.134, 12.026], [-6.018, 6.046, 11.993], [1.548, 2.474, 11.99], [-3.827, 3.781, 12.017], [-1.559, 1.585, 12.005], [-8.225, 8.233, 12.022], [-7.406, 11.424, 12.031], [-0.596, 4.639, 12.036], [-2.469, 5.123, 13.557], [-6.9, 9.586, 13.566], [-10.036, 8.705, 13.594], [-5.61, 4.245, 13.6], [-7.784, 6.464, 13.632], [0.66, 6.012, 13.625], [-0.225, 2.878, 13.638], [2.855, 3.802, 13.626], [-4.706, 7.349, 13.656], [-7.348, 11.39, 15.197], [-0.667, 4.695, 15.208], [-3.785, 3.816, 15.195], [-8.229, 8.28, 15.2], [-2.891, 6.921, 15.209], [-5.117, 9.166, 15.225], [1.564, 2.469, 15.226], [-1.56, 1.582, 15.236], [-6.011, 6.029, 15.237], [-10.03, 8.692, 16.798], [-6.914, 9.595, 16.796], [-0.235, 2.902, 16.81], [2.886, 3.79, 16.806], [-2.461, 5.13, 16.794], [0.651, 6.027, 16.803], [-4.686, 7.359, 16.808], [-5.577, 4.235, 16.801], [-7.808, 6.474, 16.806], [-8.233, 8.271, 18.39], [-5.118, 9.16, 18.39], [1.566, 2.469, 18.389], [-7.342, 11.386, 18.39], [-0.661, 4.706, 18.389], [-1.558, 1.583, 18.39], [-2.887, 6.928, 18.388], [-3.776, 3.814, 18.389], [-6.008, 6.038, 18.39], [-10.03, 8.688, 19.975], [-6.918, 9.587, 19.984], [-0.238, 2.905, 19.972], [2.884, 3.792, 19.969], [-2.452, 5.133, 19.982], [0.654, 6.027, 19.98], [-4.688, 7.361, 19.97], [-5.573, 4.239, 19.972], [-7.813, 6.47, 19.977]]}}, {"contact_face": "(0001)", "contact_strains_percent": [5.2, 1.2], "area_angstrom2": 48.2, "formula": "As23Ga24Mo20P23", "electron_barrier_eV": 1.26, "hole_barrier_eV": -0.03, "interface_energy_J_per_m2": 1.26, "k_mesh": [6, 4, 1], "largest_force_eV_per_angstrom": 0.07, "relaxation_settled": true, "thickest_mixed_layer_angstrom": 0.0, "contact_atoms": 43, "contact_atoms_over_3.6_angstrom_from_the_semiconductors": 28, "structure_from_the_learned_potential": {"lattice_angstrom": [[4.01, 4.01, 0.0], [-8.019, 4.01, 0.0], [2.709, 1.158, 36.51]], "species": ["P", "P", "P", "P", "P", "Mo", "Mo", "Mo", "Mo", "Mo", "P", "P", "P", "P", "P", "Ga", "Ga", "Ga", "As", "As", "As", "Ga", "Ga", "Ga", "As", "As", "As", "Ga", "Ga", "Ga", "As", "As", "As", "Ga", "Ga", "Ga", "As", "As", "As", "Ga", "Ga", "Ga", "As", "As", "As", "Ga", "Ga", "Ga", "As", "As", "As", "Ga", "Ga", "Ga", "As", "As", "As", "Ga", "Ga", "Ga", "As", "As", "P", "P", "P", "Mo", "Mo", "Mo", "Mo", "Mo", "P", "P", "P", "P", "P", "Mo", "Mo", "Mo", "Mo", "Mo", "P", "P", "P", "P", "P", "Mo", "Mo", "Mo", "Mo", "Mo"], "cartesian_positions_angstrom": [[-3.962, 4.045, -15.122], [-0.742, 4.855, -15.095], [-3.156, 7.253, -15.077], [-1.535, 1.646, -15.049], [1.664, 2.449, -15.037], [-2.614, 5.374, -13.563], [-3.427, 2.229, -13.527], [-5.794, 4.555, -13.508], [-0.213, 3.021, -13.481], [3.021, 3.775, -13.454], [-1.583, 1.677, -12.002], [1.654, 2.387, -11.994], [-3.104, 7.173, -11.981], [-3.945, 4.055, -11.981], [-0.757, 4.96, -11.978], [-1.999, 5.998, -10.076], [1.277, 2.039, -9.69], [-1.233, 1.919, -9.692], [-2.034, 4.002, -8.593], [-5.98, 3.983, -8.563], [2.005, 3.997, -8.431], [-4.008, 4.005, -7.122], [-0.041, 4.084, -7.095], [-3.968, 7.945, -7.081], [-4.0, 5.977, -5.65], [-0.002, 2.006, -5.706], [-4.017, 2.034, -5.652], [-2.005, 2.005, -4.253], [-2.005, 6.015, -4.253], [-6.015, 6.015, -4.253], [-2.005, 4.01, -2.835], [-6.015, 4.01, -2.835], [2.005, 4.01, -2.835], [0.0, 0.0, -1.418], [0.0, 4.01, -1.418], [-4.01, 4.01, -1.418], [0.0, 2.005, 0.0], [0.0, 6.015, 0.0], [-4.01, 6.015, 0.0], [-2.005, 6.015, 1.418], [2.005, 2.005, 1.418], [-2.005, 2.005, 1.418], [-6.015, 4.01, 2.835], [2.005, 4.01, 2.835], [-2.005, 4.01, 2.835], [0.0, 4.01, 4.253], [-4.01, 4.01, 4.253], [0.0, 0.0, 4.253], [0.045, 6.008, 5.656], [-4.011, 6.01, 5.703], [-0.044, 2.013, 5.65], [-1.926, 5.982, 7.076], [1.921, 2.051, 7.076], [-2.001, 2.001, 7.147], [-6.045, 4.011, 8.419], [-1.973, 3.998, 8.582], [1.981, 4.023, 8.584], [-4.079, 4.789, 9.6], [-3.968, 7.289, 9.732], [-0.002, 4.035, 10.137], [-2.042, 1.994, 11.92], [-4.418, 4.368, 11.971], [1.08, 2.857, 12.071], [-3.695, 7.607, 12.076], [-1.127, 5.184, 12.086], [-6.345, 4.973, 13.551], [-3.066, 5.751, 13.578], [2.486, 4.145, 13.603], [-3.876, 2.518, 13.636], [-0.707, 3.344, 13.664], [-4.451, 4.42, 15.132], [-3.643, 7.616, 15.132], [1.159, 2.799, 15.169], [-1.238, 5.212, 15.185], [-2.048, 1.987, 15.196], [-6.309, 4.949, 16.722], [-3.112, 5.762, 16.725], [-0.698, 3.34, 16.755], [2.519, 4.135, 16.738], [-3.913, 2.555, 16.742], [-4.455, 4.416, 18.297], [-1.252, 5.208, 18.297], [1.172, 2.799, 18.303], [-3.642, 7.62, 18.3], [-2.045, 1.991, 18.301], [-6.315, 4.953, 19.882], [-3.119, 5.762, 19.866], [-0.689, 3.336, 19.862], [2.52, 4.14, 19.879], [-3.911, 2.547, 19.848]]}, "structure_relaxed_in_r2scan": {"lattice_angstrom": [[4.01, 4.01, 0.0], [-8.019, 4.01, 0.0], [2.713, 1.169, 36.45]], "species": ["P", "P", "P", "P", "P", "Mo", "Mo", "Mo", "Mo", "Mo", "P", "P", "P", "P", "P", "Ga", "Ga", "Ga", "As", "As", "As", "Ga", "Ga", "Ga", "As", "As", "As", "Ga", "Ga", "Ga", "As", "As", "As", "Ga", "Ga", "Ga", "As", "As", "As", "Ga", "Ga", "Ga", "As", "As", "As", "Ga", "Ga", "Ga", "As", "As", "As", "Ga", "Ga", "Ga", "As", "As", "As", "Ga", "Ga", "Ga", "As", "As", "P", "P", "P", "Mo", "Mo", "Mo", "Mo", "Mo", "P", "P", "P", "P", "P", "Mo", "Mo", "Mo", "Mo", "Mo", "P", "P", "P", "P", "P", "Mo", "Mo", "Mo", "Mo", "Mo"], "cartesian_positions_angstrom": [[-3.973, 4.03, -15.119], [-0.753, 4.838, -15.095], [-3.166, 7.234, -15.075], [-1.544, 1.631, -15.044], [1.654, 2.429, -15.03], [-2.625, 5.363, -13.564], [-3.432, 2.215, -13.537], [-5.798, 4.54, -13.505], [-0.218, 3.01, -13.476], [3.016, 3.764, -13.46], [-1.601, 1.67, -11.998], [1.658, 2.375, -11.989], [-3.118, 7.15, -11.965], [-3.953, 4.031, -11.973], [-0.781, 4.965, -11.975], [-1.959, 6.046, -10.06], [1.269, 2.047, -9.682], [-1.229, 1.939, -9.692], [-2.035, 4.029, -8.594], [-5.968, 4.003, -8.538], [2.007, 4.009, -8.427], [-3.99, 4.015, -7.108], [-0.039, 4.093, -7.089], [-3.972, 7.945, -7.074], [-3.998, 5.982, -5.643], [-0.003, 2.012, -5.709], [-4.015, 2.042, -5.648], [-2.005, 2.005, -4.253], [-2.005, 6.015, -4.253], [-6.015, 6.015, -4.253], [-2.005, 4.01, -2.835], [-6.015, 4.01, -2.835], [2.005, 4.01, -2.835], [0.0, 0.0, -1.418], [0.0, 4.01, -1.418], [-4.01, 4.01, -1.418], [0.0, 2.005, 0.0], [0.0, 6.015, 0.0], [-4.01, 6.015, 0.0], [-2.005, 6.015, 1.418], [2.005, 2.005, 1.418], [-2.005, 2.005, 1.418], [-6.015, 4.01, 2.835], [2.005, 4.01, 2.835], [-2.005, 4.01, 2.835], [0.0, 4.01, 4.253], [-4.01, 4.01, 4.253], [0.0, 0.0, 4.253], [0.046, 6.011, 5.652], [-4.007, 6.01, 5.708], [-0.036, 2.014, 5.644], [-1.92, 5.98, 7.077], [1.925, 2.047, 7.075], [-1.994, 2.011, 7.124], [-6.035, 4.01, 8.425], [-1.952, 3.987, 8.584], [1.997, 4.039, 8.566], [-4.058, 4.795, 9.61], [-3.965, 7.282, 9.734], [0.039, 4.059, 10.109], [-2.057, 2.0, 11.926], [-4.421, 4.351, 11.984], [1.053, 2.86, 12.063], [-3.711, 7.624, 12.076], [-1.117, 5.162, 12.083], [-6.359, 4.98, 13.565], [-3.062, 5.76, 13.584], [2.476, 4.146, 13.615], [-3.881, 2.509, 13.659], [-0.708, 3.345, 13.679], [-4.457, 4.417, 15.133], [-3.652, 7.61, 15.144], [1.152, 2.794, 15.192], [-1.248, 5.205, 15.207], [-2.054, 1.978, 15.207], [-6.309, 4.945, 16.713], [-3.116, 5.762, 16.718], [-0.701, 3.338, 16.746], [2.518, 4.134, 16.732], [-3.915, 2.556, 16.737], [-4.467, 4.408, 18.278], [-1.264, 5.2, 18.278], [1.165, 2.787, 18.283], [-3.648, 7.614, 18.281], [-2.055, 1.98, 18.283], [-6.317, 4.954, 19.846], [-3.121, 5.76, 19.828], [-0.689, 3.337, 19.823], [2.521, 4.14, 19.843], [-3.913, 2.545, 19.814]]}}, {"contact_face": "(10-10)", "contact_strains_percent": [-0.4, -2.0], "area_angstrom2": 80.4, "formula": "As40Ga40Mo38P40", "electron_barrier_eV": 0.73, "hole_barrier_eV": 0.49, "interface_energy_J_per_m2": 1.75, "rough_electron_barriers_at_the_semiconductors_upper_and_lower_faces_from_the_field_in_its_middle_eV": [0.83, 0.64], "k_mesh": [4, 4, 1], "largest_force_eV_per_angstrom": 0.045, "relaxation_settled": true, "thickest_mixed_layer_angstrom": 0.0, "contact_atoms": 78, "contact_atoms_over_3.6_angstrom_from_the_semiconductors": 52, "structure_from_the_learned_potential": {"lattice_angstrom": [[4.01, 8.019, 0.0], [-8.019, 4.01, 0.0], [3.924, 0.923, 37.303]], "species": ["P", "P", "P", "P", "P", "P", "P", "P", "Mo", "Mo", "Mo", "Mo", "Mo", "Mo", "Mo", "Mo", "P", "P", "P", "P", "P", "P", "P", "P", "Ga", "Ga", "Ga", "Ga", "Ga", "As", "As", "As", "As", "As", "Ga", "Ga", "Ga", "Ga", "Ga", "As", "As", "As", "As", "As", "Ga", "Ga", "Ga", "Ga", "Ga", "As", "As", "As", "As", "As", "Ga", "Ga", "Ga", "Ga", "Ga", "As", "As", "As", "As", "As", "Ga", "Ga", "Ga", "Ga", "Ga", "As", "As", "As", "As", "As", "Ga", "Ga", "Ga", "Ga", "Ga", "As", "As", "As", "As", "As", "Ga", "Ga", "Ga", "Ga", "Ga", "As", "As", "As", "As", "As", "Ga", "Ga", "Ga", "Ga", "Ga", "As", "As", "As", "As", "As", "Mo", "Mo", "Mo", "Mo", "Mo", "Mo", "P", "P", "P", "P", "P", "P", "P", "P", "Mo", "Mo", "Mo", "Mo", "Mo", "Mo", "Mo", "Mo", "P", "P", "P", "P", "P", "P", "P", "P", "Mo", "Mo", "Mo", "Mo", "Mo", "Mo", "Mo", "Mo", "P", "P", "P", "P", "P", "P", "P", "P", "Mo", "Mo", "Mo", "Mo", "Mo", "Mo", "Mo", "Mo"], "cartesian_positions_angstrom": [[0.438, 4.634, -14.769], [-0.571, 7.651, -14.766], [-1.566, 10.642, -14.75], [-6.585, 5.648, -14.749], [-3.567, 6.626, -14.743], [-4.58, 9.666, -14.737], [-2.566, 3.613, -14.726], [2.437, 8.67, -14.719], [-0.058, 6.149, -12.988], [-6.078, 4.129, -12.963], [-4.066, 8.141, -12.93], [-3.083, 5.094, -12.932], [0.942, 3.164, -12.931], [-1.069, 9.123, -12.922], [2.964, 7.195, -12.918], [-2.063, 2.137, -12.817], [1.979, 5.184, -11.904], [-2.087, 7.082, -11.895], [-5.066, 6.133, -11.886], [-1.036, 4.17, -11.876], [-3.08, 10.143, -11.872], [0.917, 8.137, -11.856], [-4.137, 3.077, -11.765], [0.012, 1.189, -11.735], [-1.993, 1.95, -10.108], [-1.731, 10.092, -9.953], [-6.262, 5.984, -9.887], [-1.253, 6.059, -9.825], [1.281, 5.943, -9.749], [-1.998, 3.981, -8.61], [2.004, 8.011, -8.567], [-1.912, 8.079, -8.515], [-6.01, 4.006, -8.5], [1.917, 3.954, -8.453], [-3.989, 8.019, -7.148], [-3.961, 4.039, -7.12], [3.984, 7.981, -7.106], [0.037, 8.082, -7.058], [-0.07, 3.951, -7.052], [-3.997, 2.051, -5.656], [-3.992, 6.029, -5.692], [-4.018, 10.0, -5.685], [-0.014, 1.956, -5.654], [-0.004, 6.016, -5.686], [2.005, 6.015, -4.253], [-2.005, 2.005, -4.253], [-2.005, 6.015, -4.253], [-2.005, 10.024, -4.253], [-6.015, 6.015, -4.253], [2.005, 8.019, -2.835], [-2.005, 4.01, -2.835], [-2.005, 8.019, -2.835], [-6.015, 4.01, -2.835], [2.005, 4.01, -2.835], [-4.01, 8.019, -1.418], [4.01, 8.019, -1.418], [0.0, 4.01, -1.418], [0.0, 8.019, -1.418], [-4.01, 4.01, -1.418], [-4.01, 10.024, 0.0], [0.0, 2.005, 0.0], [0.0, 6.015, 0.0], [-4.01, 2.005, 0.0], [-4.01, 6.015, 0.0], [-2.005, 6.015, 1.418], [-2.005, 10.024, 1.418], [-6.015, 6.015, 1.418], [2.005, 6.015, 1.418], [-2.005, 2.005, 1.418], [-2.005, 8.019, 2.835], [-6.015, 4.01, 2.835], [2.005, 4.01, 2.835], [2.005, 8.019, 2.835], [-2.005, 4.01, 2.835], [0.0, 4.01, 4.253], [0.0, 8.019, 4.253], [-4.01, 4.01, 4.253], [-4.01, 8.019, 4.253], [0.0, 0.0, 4.253], [-0.0, 6.034, 5.677], [-4.016, 1.991, 5.668], [-4.024, 6.014, 5.674], [-3.981, 10.035, 5.658], [-0.007, 1.986, 5.688], [2.038, 6.037, 7.06], [-2.02, 6.103, 7.093], [-2.028, 1.949, 7.102], [-1.992, 10.043, 7.109], [-6.021, 5.954, 7.119], [-2.043, 4.036, 8.388], [-6.002, 8.018, 8.412], [-2.063, 8.108, 8.584], [2.046, 7.963, 8.579], [-6.003, 3.956, 8.622], [-0.021, 4.009, 9.701], [-3.918, 4.068, 9.958], [-0.013, 8.011, 9.952], [-4.136, 8.126, 9.982], [-3.983, 11.929, 10.121], [-0.46, 5.89, 11.154], [0.311, 2.124, 11.191], [-3.316, 2.036, 11.238], [-4.108, 6.139, 11.48], [-4.611, 9.932, 11.605], [-2.123, 5.257, 13.127], [-6.126, 6.851, 13.139], [-1.219, 2.041, 13.176], [0.921, 6.036, 13.206], [-3.256, 8.13, 13.23], [-0.105, 9.188, 13.369], [-0.158, 4.04, 14.009], [-1.135, 7.139, 14.07], [-3.191, 3.202, 14.081], [-2.178, 10.103, 14.077], [1.921, 8.058, 14.088], [-7.227, 4.994, 14.077], [-5.191, 8.984, 14.155], [-4.188, 6.014, 14.177], [-0.639, 5.564, 15.939], [0.34, 2.544, 15.935], [-2.678, 1.57, 15.968], [-1.669, 8.59, 15.972], [-6.695, 3.555, 15.978], [2.335, 6.555, 16.017], [-4.653, 7.557, 16.03], [-3.637, 4.583, 16.044], [-5.681, 5.548, 16.91], [-3.677, 9.588, 16.924], [1.335, 4.539, 16.914], [-1.634, 3.548, 16.908], [-0.678, 0.55, 16.905], [0.336, 7.58, 16.908], [-2.62, 6.575, 16.932], [-4.67, 2.574, 16.906], [-3.159, 8.072, 18.796], [-5.166, 4.062, 18.784], [-4.168, 11.083, 18.79], [0.848, 6.066, 18.776], [-6.168, 7.065, 18.786], [-1.154, 2.057, 18.793], [-0.157, 9.076, 18.786], [-2.149, 5.06, 18.79], [-4.161, 6.061, 19.739], [-2.158, 10.077, 19.741], [-5.17, 9.071, 19.734], [-0.148, 4.061, 19.74], [-7.168, 5.064, 19.738], [1.846, 8.07, 19.737], [-1.151, 7.063, 19.744], [-3.161, 3.056, 19.741], [-1.644, 8.574, 21.609], [-3.662, 4.565, 21.61], [-6.664, 3.568, 21.605], [2.352, 6.559, 21.597], [-4.663, 7.569, 21.603], [0.352, 2.556, 21.607], [-2.667, 1.549, 21.607], [-0.649, 5.557, 21.612]]}, "structure_relaxed_in_r2scan": {"lattice_angstrom": [[4.01, 8.019, 0.0], [-8.019, 4.01, 0.0], [3.918, 0.958, 37.316]], "species": ["P", "P", "P", "P", "P", "P", "P", "P", "Mo", "Mo", "Mo", "Mo", "Mo", "Mo", "Mo", "Mo", "P", "P", "P", "P", "P", "P", "P", "P", "Ga", "Ga", "Ga", "Ga", "Ga", "As", "As", "As", "As", "As", "Ga", "Ga", "Ga", "Ga", "Ga", "As", "As", "As", "As", "As", "Ga", "Ga", "Ga", "Ga", "Ga", "As", "As", "As", "As", "As", "Ga", "Ga", "Ga", "Ga", "Ga", "As", "As", "As", "As", "As", "Ga", "Ga", "Ga", "Ga", "Ga", "As", "As", "As", "As", "As", "Ga", "Ga", "Ga", "Ga", "Ga", "As", "As", "As", "As", "As", "Ga", "Ga", "Ga", "Ga", "Ga", "As", "As", "As", "As", "As", "Ga", "Ga", "Ga", "Ga", "Ga", "As", "As", "As", "As", "As", "Mo", "Mo", "Mo", "Mo", "Mo", "Mo", "P", "P", "P", "P", "P", "P", "P", "P", "Mo", "Mo", "Mo", "Mo", "Mo", "Mo", "Mo", "Mo", "P", "P", "P", "P", "P", "P", "P", "P", "Mo", "Mo", "Mo", "Mo", "Mo", "Mo", "Mo", "Mo", "P", "P", "P", "P", "P", "P", "P", "P", "Mo", "Mo", "Mo", "Mo", "Mo", "Mo", "Mo", "Mo"], "cartesian_positions_angstrom": [[0.458, 4.625, -14.75], [-0.556, 7.643, -14.747], [-1.558, 10.65, -14.732], [-6.565, 5.631, -14.738], [-3.554, 6.622, -14.736], [-4.562, 9.658, -14.733], [-2.554, 3.616, -14.726], [2.461, 8.656, -14.721], [-0.046, 6.141, -12.963], [-6.06, 4.125, -12.916], [-4.053, 8.137, -12.919], [-3.066, 5.088, -12.907], [0.959, 3.156, -12.915], [-1.065, 9.114, -12.912], [2.964, 7.18, -12.897], [-2.054, 2.125, -12.848], [1.984, 5.159, -11.882], [-2.076, 7.095, -11.882], [-5.038, 6.134, -11.853], [-1.034, 4.128, -11.872], [-3.082, 10.15, -11.844], [0.931, 8.148, -11.854], [-4.103, 3.079, -11.724], [-0.005, 1.169, -11.707], [-1.999, 2.006, -10.123], [-1.741, 10.065, -9.945], [-6.264, 5.98, -9.896], [-1.271, 6.076, -9.826], [1.275, 5.96, -9.76], [-2.005, 4.013, -8.591], [1.997, 8.031, -8.583], [-1.929, 8.075, -8.482], [-6.011, 4.003, -8.494], [1.914, 3.961, -8.453], [-4.006, 8.021, -7.132], [-3.973, 4.045, -7.109], [3.977, 7.984, -7.111], [0.047, 8.084, -7.053], [-0.072, 3.956, -7.043], [-4.0, 2.054, -5.655], [-4.0, 6.032, -5.684], [-4.02, 10.009, -5.683], [-0.013, 1.956, -5.657], [-0.002, 6.021, -5.681], [2.005, 6.015, -4.253], [-2.005, 2.005, -4.253], [-2.005, 6.015, -4.253], [-2.005, 10.024, -4.253], [-6.015, 6.015, -4.253], [2.005, 8.019, -2.835], [-2.005, 4.01, -2.835], [-2.005, 8.019, -2.835], [-6.015, 4.01, -2.835], [2.005, 4.01, -2.835], [-4.01, 8.019, -1.418], [4.01, 8.019, -1.418], [0.0, 4.01, -1.418], [0.0, 8.019, -1.418], [-4.01, 4.01, -1.418], [-4.01, 10.024, 0.0], [0.0, 2.005, 0.0], [0.0, 6.015, 0.0], [-4.01, 2.005, 0.0], [-4.01, 6.015, 0.0], [-2.005, 6.015, 1.418], [-2.005, 10.024, 1.418], [-6.015, 6.015, 1.418], [2.005, 6.015, 1.418], [-2.005, 2.005, 1.418], [-2.005, 8.019, 2.835], [-6.015, 4.01, 2.835], [2.005, 4.01, 2.835], [2.005, 8.019, 2.835], [-2.005, 4.01, 2.835], [0.0, 4.01, 4.253], [0.0, 8.019, 4.253], [-4.01, 4.01, 4.253], [-4.01, 8.019, 4.253], [0.0, 0.0, 4.253], [-0.005, 6.028, 5.674], [-4.028, 1.986, 5.664], [-4.04, 6.01, 5.661], [-4.005, 10.03, 5.64], [-0.02, 1.989, 5.677], [2.032, 6.021, 7.059], [-2.038, 6.07, 7.066], [-2.036, 1.937, 7.093], [-2.025, 10.014, 7.076], [-6.038, 5.952, 7.102], [-2.068, 4.021, 8.382], [-6.001, 8.0, 8.418], [-2.104, 8.065, 8.535], [2.028, 7.955, 8.563], [-6.048, 3.935, 8.561], [-0.037, 4.033, 9.697], [-3.982, 4.035, 9.904], [-0.065, 7.99, 9.894], [-4.132, 8.075, 10.022], [-3.996, 11.898, 10.104], [-0.459, 5.905, 11.159], [0.28, 2.125, 11.142], [-3.463, 2.001, 11.19], [-4.118, 5.991, 11.512], [-4.615, 9.918, 11.605], [-2.079, 5.295, 13.186], [-6.121, 6.88, 13.11], [-1.176, 2.061, 13.186], [0.9, 6.072, 13.252], [-3.22, 8.164, 13.265], [-0.066, 9.192, 13.377], [-0.133, 4.06, 14.036], [-1.113, 7.18, 14.116], [-3.122, 3.213, 14.087], [-2.144, 10.111, 14.122], [1.943, 8.093, 14.134], [-7.182, 5.032, 14.106], [-5.201, 8.977, 14.165], [-4.174, 6.08, 14.184], [-0.62, 5.59, 15.95], [0.361, 2.57, 15.946], [-2.66, 1.598, 15.984], [-1.653, 8.621, 16.001], [-6.675, 3.582, 16.017], [2.358, 6.582, 16.048], [-4.631, 7.591, 16.046], [-3.627, 4.607, 16.043], [-5.656, 5.59, 16.929], [-3.666, 9.613, 16.947], [1.347, 4.56, 16.932], [-1.614, 3.588, 16.933], [-0.667, 0.587, 16.932], [0.352, 7.591, 16.924], [-2.589, 6.585, 16.952], [-4.649, 2.617, 16.923], [-3.138, 8.097, 18.807], [-5.164, 4.086, 18.793], [-4.149, 11.108, 18.8], [0.868, 6.092, 18.794], [-6.156, 7.092, 18.807], [-1.141, 2.086, 18.812], [-0.145, 9.101, 18.792], [-2.136, 5.085, 18.819], [-4.149, 6.089, 19.753], [-2.145, 10.105, 19.763], [-5.15, 9.099, 19.759], [-0.131, 4.087, 19.766], [-7.159, 5.095, 19.768], [1.858, 8.1, 19.758], [-1.13, 7.088, 19.762], [-3.156, 3.08, 19.756], [-1.638, 8.596, 21.626], [-3.651, 4.591, 21.626], [-6.656, 3.59, 21.639], [2.365, 6.588, 21.632], [-4.65, 7.595, 21.625], [0.358, 2.582, 21.637], [-2.653, 1.58, 21.632], [-0.64, 5.584, 21.629]]}}, {"contact_face": "(10-10)", "contact_strains_percent": [-0.4, -2.0], "area_angstrom2": 80.4, "formula": "As40Ga40Mo39P41", "electron_barrier_eV": 0.77, "hole_barrier_eV": 0.46, "interface_energy_J_per_m2": 1.61, "k_mesh": [4, 4, 1], "largest_force_eV_per_angstrom": 0.161, "relaxation_settled": true, "thickest_mixed_layer_angstrom": 0.0, "contact_atoms": 80, "contact_atoms_over_3.6_angstrom_from_the_semiconductors": 55, "structure_from_the_learned_potential": {"lattice_angstrom": [[4.01, 8.019, 0.0], [-8.019, 4.01, 0.0], [-3.237, 0.767, 37.521]], "species": ["P", "P", "P", "P", "P", "P", "P", "P", "Mo", "Mo", "Mo", "Mo", "Mo", "Mo", "Mo", "Mo", "P", "P", "P", "P", "P", "P", "P", "P", "Ga", "Ga", "Ga", "Ga", "Ga", "As", "As", "As", "As", "As", "Ga", "Ga", "Ga", "Ga", "Ga", "As", "As", "As", "As", "As", "Ga", "Ga", "Ga", "Ga", "Ga", "As", "As", "As", "As", "As", "Ga", "Ga", "Ga", "Ga", "Ga", "As", "As", "As", "As", "As", "Ga", "Ga", "Ga", "Ga", "Ga", "As", "As", "As", "As", "As", "Ga", "Ga", "Ga", "Ga", "Ga", "As", "As", "As", "As", "As", "Ga", "Ga", "Ga", "Ga", "Ga", "As", "As", "As", "As", "As", "Ga", "Ga", "Ga", "Ga", "Ga", "As", "As", "As", "As", "As", "P", "Mo", "Mo", "Mo", "Mo", "Mo", "Mo", "Mo", "P", "P", "P", "P", "P", "P", "P", "P", "Mo", "Mo", "Mo", "Mo", "Mo", "Mo", "Mo", "Mo", "P", "P", "P", "P", "P", "P", "P", "P", "Mo", "Mo", "Mo", "Mo", "Mo", "Mo", "Mo", "Mo", "P", "P", "P", "P", "P", "P", "P", "P", "Mo", "Mo", "Mo", "Mo", "Mo", "Mo", "Mo", "Mo"], "cartesian_positions_angstrom": [[-2.23, 7.736, -14.779], [1.771, 5.727, -14.773], [-3.233, 10.749, -14.772], [-5.25, 6.727, -14.763], [-4.239, 3.723, -14.768], [-1.242, 4.718, -14.767], [0.78, 8.736, -14.745], [-0.244, 1.709, -14.725], [0.279, 5.18, -12.976], [-3.746, 7.252, -12.972], [-4.734, 10.248, -12.974], [-5.747, 3.26, -12.96], [-0.72, 8.218, -12.95], [-2.74, 4.18, -12.944], [-6.745, 6.231, -12.905], [-1.746, 1.207, -12.867], [-5.71, 8.26, -11.945], [-2.712, 9.27, -11.925], [-1.761, 6.218, -11.913], [1.252, 7.179, -11.886], [-4.681, 5.248, -11.87], [-0.747, 3.205, -11.851], [-7.743, 4.227, -11.82], [-3.83, 2.185, -11.737], [-6.204, 5.817, -10.125], [-1.972, 2.032, -10.048], [-1.788, 9.936, -9.883], [1.132, 6.16, -9.673], [-1.339, 6.018, -9.625], [-6.05, 7.959, -8.741], [-6.041, 3.952, -8.539], [2.007, 8.1, -8.477], [-2.03, 3.974, -8.516], [-1.926, 8.018, -8.395], [-4.082, 8.022, -7.187], [0.034, 3.928, -7.143], [-4.024, 4.041, -7.1], [-4.023, 11.996, -7.074], [0.055, 8.082, -6.982], [-4.01, 2.066, -5.629], [-4.022, 6.046, -5.702], [-4.029, 9.988, -5.691], [0.013, 1.977, -5.664], [0.02, 5.977, -5.698], [2.005, 6.015, -4.253], [-2.005, 2.005, -4.253], [-2.005, 6.015, -4.253], [-2.005, 10.024, -4.253], [-6.015, 6.015, -4.253], [2.005, 8.019, -2.835], [-2.005, 4.01, -2.835], [-2.005, 8.019, -2.835], [-6.015, 4.01, -2.835], [2.005, 4.01, -2.835], [-4.01, 8.019, -1.418], [4.01, 8.019, -1.418], [0.0, 4.01, -1.418], [0.0, 8.019, -1.418], [-4.01, 4.01, -1.418], [-4.01, 10.024, 0.0], [0.0, 2.005, 0.0], [0.0, 6.015, 0.0], [-4.01, 2.005, 0.0], [-4.01, 6.015, 0.0], [-2.005, 6.015, 1.418], [-2.005, 10.024, 1.418], [-6.015, 6.015, 1.418], [2.005, 6.015, 1.418], [-2.005, 2.005, 1.418], [-2.005, 8.019, 2.835], [-6.015, 4.01, 2.835], [2.005, 4.01, 2.835], [2.005, 8.019, 2.835], [-2.005, 4.01, 2.835], [0.0, 4.01, 4.253], [0.0, 8.019, 4.253], [-4.01, 4.01, 4.253], [-4.01, 8.019, 4.253], [0.0, 0.0, 4.253], [-0.024, 6.023, 5.673], [-4.037, 2.015, 5.688], [-3.987, 6.005, 5.7], [-4.001, 10.008, 5.67], [0.013, 2.009, 5.648], [1.996, 5.999, 7.045], [-1.992, 2.087, 7.042], [-6.017, 5.949, 7.083], [-2.034, 9.997, 7.143], [-1.986, 6.053, 7.162], [2.019, 8.072, 8.354], [-6.054, 7.968, 8.443], [-6.064, 3.968, 8.57], [-1.973, 4.035, 8.571], [-2.011, 8.038, 8.671], [-0.127, 0.069, 9.908], [0.172, 8.08, 9.916], [-4.023, 3.996, 9.931], [0.057, 3.936, 10.002], [-4.16, 7.958, 9.982], [0.672, 6.036, 11.22], [-4.824, 10.094, 11.28], [-3.562, 2.095, 11.355], [-4.404, 5.902, 11.389], [0.033, 1.897, 11.622], [-1.986, 7.996, 12.124], [-6.01, 5.177, 13.316], [-1.949, 2.81, 13.325], [3.103, 7.979, 13.397], [-0.938, 9.882, 13.46], [-0.039, 6.952, 13.485], [-2.994, 6.118, 13.477], [-3.921, 9.045, 13.492], [-0.992, 4.869, 14.154], [-3.972, 3.999, 14.163], [-2.891, 11.098, 14.209], [2.018, 5.933, 14.241], [-5.07, 7.142, 14.278], [1.092, 8.885, 14.319], [0.041, 2.01, 14.353], [-1.966, 7.998, 14.521], [-2.469, 4.488, 16.114], [-4.456, 10.516, 16.122], [-5.459, 3.49, 16.133], [0.512, 5.502, 16.156], [-1.457, 1.462, 16.188], [-6.467, 6.499, 16.206], [-3.507, 7.497, 16.233], [-0.424, 8.503, 16.244], [1.571, 7.468, 17.123], [-5.514, 8.534, 17.11], [-2.477, 9.519, 17.129], [-1.48, 6.482, 17.124], [-0.458, 3.499, 17.096], [-7.467, 4.475, 17.11], [-4.469, 5.466, 17.108], [-3.447, 2.513, 17.113], [-0.955, 10.007, 18.981], [0.043, 6.994, 18.984], [3.056, 7.994, 18.991], [-3.975, 9.004, 18.989], [-2.971, 5.991, 18.989], [-1.958, 2.989, 18.985], [1.037, 3.993, 18.99], [-5.971, 4.986, 18.984], [1.046, 9.002, 19.938], [2.042, 5.995, 19.942], [-2.961, 11.002, 19.941], [-1.965, 8.001, 19.937], [-0.968, 4.992, 19.943], [0.039, 1.983, 19.937], [-4.978, 6.997, 19.934], [-3.967, 3.985, 19.943], [-5.471, 3.482, 21.813], [-0.46, 8.5, 21.806], [-1.465, 1.488, 21.809], [-4.465, 10.505, 21.804], [-3.468, 7.498, 21.8], [-2.469, 4.484, 21.814], [0.543, 5.493, 21.808], [-6.477, 6.497, 21.8]]}, "structure_relaxed_in_r2scan": {"lattice_angstrom": [[4.01, 8.019, 0.0], [-8.019, 4.01, 0.0], [-3.213, 0.812, 37.527]], "species": ["P", "P", "P", "P", "P", "P", "P", "P", "Mo", "Mo", "Mo", "Mo", "Mo", "Mo", "Mo", "Mo", "P", "P", "P", "P", "P", "P", "P", "P", "Ga", "Ga", "Ga", "Ga", "Ga", "As", "As", "As", "As", "As", "Ga", "Ga", "Ga", "Ga", "Ga", "As", "As", "As", "As", "As", "Ga", "Ga", "Ga", "Ga", "Ga", "As", "As", "As", "As", "As", "Ga", "Ga", "Ga", "Ga", "Ga", "As", "As", "As", "As", "As", "Ga", "Ga", "Ga", "Ga", "Ga", "As", "As", "As", "As", "As", "Ga", "Ga", "Ga", "Ga", "Ga", "As", "As", "As", "As", "As", "Ga", "Ga", "Ga", "Ga", "Ga", "As", "As", "As", "As", "As", "Ga", "Ga", "Ga", "Ga", "Ga", "As", "As", "As", "As", "As", "P", "Mo", "Mo", "Mo", "Mo", "Mo", "Mo", "Mo", "P", "P", "P", "P", "P", "P", "P", "P", "Mo", "Mo", "Mo", "Mo", "Mo", "Mo", "Mo", "Mo", "P", "P", "P", "P", "P", "P", "P", "P", "Mo", "Mo", "Mo", "Mo", "Mo", "Mo", "Mo", "Mo", "P", "P", "P", "P", "P", "P", "P", "P", "Mo", "Mo", "Mo", "Mo", "Mo", "Mo", "Mo", "Mo"], "cartesian_positions_angstrom": [[-2.247, 7.686, -14.764], [1.756, 5.673, -14.762], [-3.246, 10.695, -14.742], [-5.273, 6.679, -14.752], [-4.258, 3.674, -14.718], [-1.27, 4.668, -14.746], [0.758, 8.684, -14.724], [-0.263, 1.658, -14.718], [0.261, 5.14, -12.96], [-3.772, 7.186, -12.955], [-4.759, 10.209, -12.949], [-5.778, 3.201, -12.891], [-0.745, 8.172, -12.92], [-2.748, 4.144, -12.9], [-6.766, 6.165, -12.89], [-1.748, 1.157, -12.855], [-5.744, 8.183, -11.905], [-2.791, 9.188, -11.903], [-1.763, 6.171, -11.893], [1.245, 7.161, -11.866], [-4.71, 5.189, -11.819], [-0.721, 3.156, -11.8], [-7.775, 4.168, -11.77], [-3.809, 2.151, -11.696], [-6.214, 6.01, -10.124], [-2.0, 2.026, -10.025], [-1.765, 10.051, -9.975], [1.192, 6.127, -9.671], [-1.302, 6.028, -9.61], [-6.042, 8.01, -8.597], [-6.054, 4.04, -8.57], [2.016, 8.099, -8.468], [-2.033, 3.988, -8.497], [-1.922, 8.091, -8.458], [-4.025, 8.043, -7.155], [0.006, 3.943, -7.089], [-4.048, 4.059, -7.112], [-4.001, 12.004, -7.083], [0.037, 8.104, -7.002], [-4.016, 2.083, -5.635], [-4.011, 6.051, -5.693], [-4.016, 10.01, -5.677], [0.009, 1.973, -5.653], [0.008, 6.006, -5.687], [2.005, 6.015, -4.253], [-2.005, 2.005, -4.253], [-2.005, 6.015, -4.253], [-2.005, 10.024, -4.253], [-6.015, 6.015, -4.253], [2.005, 8.019, -2.835], [-2.005, 4.01, -2.835], [-2.005, 8.019, -2.835], [-6.015, 4.01, -2.835], [2.005, 4.01, -2.835], [-4.01, 8.019, -1.418], [4.01, 8.019, -1.418], [0.0, 4.01, -1.418], [0.0, 8.019, -1.418], [-4.01, 4.01, -1.418], [-4.01, 10.024, 0.0], [0.0, 2.005, 0.0], [0.0, 6.015, 0.0], [-4.01, 2.005, 0.0], [-4.01, 6.015, 0.0], [-2.005, 6.015, 1.418], [-2.005, 10.024, 1.418], [-6.015, 6.015, 1.418], [2.005, 6.015, 1.418], [-2.005, 2.005, 1.418], [-2.005, 8.019, 2.835], [-6.015, 4.01, 2.835], [2.005, 4.01, 2.835], [2.005, 8.019, 2.835], [-2.005, 4.01, 2.835], [0.0, 4.01, 4.253], [0.0, 8.019, 4.253], [-4.01, 4.01, 4.253], [-4.01, 8.019, 4.253], [0.0, 0.0, 4.253], [-0.01, 6.02, 5.664], [-4.028, 2.018, 5.678], [-3.995, 6.004, 5.69], [-4.008, 10.014, 5.658], [0.016, 2.011, 5.642], [2.002, 6.001, 7.058], [-1.984, 2.096, 7.036], [-6.022, 5.95, 7.083], [-2.035, 9.991, 7.108], [-1.984, 6.053, 7.125], [2.018, 8.085, 8.351], [-6.041, 7.97, 8.451], [-6.067, 3.959, 8.549], [-1.963, 4.047, 8.55], [-2.005, 8.034, 8.602], [-0.125, 0.049, 9.922], [0.143, 8.103, 9.9], [-4.019, 3.987, 9.905], [0.058, 4.007, 10.009], [-4.112, 7.911, 9.976], [0.703, 6.095, 11.234], [-4.811, 10.045, 11.272], [-3.6, 2.107, 11.338], [-4.372, 5.864, 11.368], [0.053, 1.907, 11.638], [-1.963, 8.003, 12.087], [-6.006, 5.158, 13.354], [-1.958, 2.817, 13.339], [3.087, 7.964, 13.448], [-0.944, 9.88, 13.49], [-0.012, 6.922, 13.544], [-2.979, 6.095, 13.496], [-3.916, 9.044, 13.527], [-1.01, 4.865, 14.2], [-3.976, 3.984, 14.204], [-2.893, 11.089, 14.264], [2.038, 5.919, 14.262], [-5.044, 7.123, 14.321], [1.09, 8.895, 14.367], [0.031, 2.036, 14.339], [-1.957, 7.992, 14.511], [-2.47, 4.479, 16.132], [-4.454, 10.501, 16.143], [-5.459, 3.488, 16.151], [0.521, 5.498, 16.187], [-1.455, 1.46, 16.201], [-6.468, 6.487, 16.214], [-3.489, 7.489, 16.247], [-0.439, 8.494, 16.263], [1.575, 7.47, 17.146], [-5.513, 8.515, 17.141], [-2.465, 9.516, 17.15], [-1.476, 6.474, 17.142], [-0.451, 3.498, 17.126], [-7.468, 4.459, 17.132], [-4.467, 5.461, 17.134], [-3.448, 2.5, 17.137], [-0.954, 9.995, 19.013], [0.045, 6.984, 19.006], [3.055, 7.986, 19.016], [-3.968, 8.998, 19.012], [-2.969, 5.983, 19.008], [-1.96, 2.982, 19.007], [1.04, 3.986, 19.02], [-5.971, 4.978, 19.004], [1.053, 8.993, 19.965], [2.049, 5.988, 19.969], [-2.962, 10.994, 19.968], [-1.963, 7.989, 19.962], [-0.966, 4.984, 19.97], [0.046, 1.975, 19.964], [-4.975, 6.989, 19.96], [-3.963, 3.98, 19.967], [-5.471, 3.478, 21.835], [-0.456, 8.491, 21.832], [-1.459, 1.474, 21.841], [-4.461, 10.499, 21.829], [-3.465, 7.488, 21.827], [-2.47, 4.479, 21.838], [0.547, 5.49, 21.834], [-6.477, 6.489, 21.829]]}}], "notes_on_the_results": {"notes": ["at hole barriers under 0.05 eV the Fermi level is inside r²SCAN's own valence band, whose holes may hold the barrier up", "the search could add or remove atoms at the chemical potentials given, as if from a reservoir, and the interface energy includes what that gained; had the two crystals been their only source, with pure elements left over, the same cells would give 1.92 J/m², or less if those elements reacted in turn", "the calculated gap is 0.2 to 0.4 eV narrower than the measured one"]}, "run_times": ["structure search with the learned potential PET-MAD, 8 runs (90 to 189 atoms): 350 to 823 s each on 16 vCPUs (AMD EPYC, Intel Xeon).", "r²SCAN relaxation in our DFT code, 4 runs (90 to 160 atoms): 104 to 434 s each on 16 vCPUs (AMD EPYC, Intel Xeon).", "r²SCAN single point in our DFT code (156 atoms): 704 s on 16 vCPUs (AMD EPYC).", "r²SCAN single point in our DFT code (90 atoms): 105 s on 16 vCPUs (AMD EPYC).", "r²SCAN single point in our DFT code, 2 runs (158 to 160 atoms): 131 to 162 s each on 60 vCPUs (AMD EPYC)."]}